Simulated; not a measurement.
{"formula": "KTlPaCl6", "space_group": "P-31c", "property": "band gap", "method": {"name": "HSE06, without phonons or spin–orbit coupling", "program": "dft", "known_error": "We have no test on such magnets, and in our tests on four magnetic dioxides of actinides HSE06 missed the measured gap by 0.3 eV on average."}, "notes": ["Spin–orbit coupling, which is left out, splits a partly filled f shell, and may change this gap markedly.", "The remaining notes are on the crystal's structure and ground state.", "Few compounds of Pa have been made, so a missing competing phase is likelier than usual.", "A partly filled 5f shell has several states in r²SCAN, and a calculation can end in one that is up to 0.1 eV per atom above the lowest, with another gap and another ranking of the magnetic orders.", "r²SCAN puts the filled 5f levels of protactinium too high and the empty ones too low, so the real gap may be much wider than r²SCAN's, as it was by 1.5 to 2 eV in our tests of three dioxides.", "r²SCAN+rVV10 can choose the wrong magnetic order, or give one to a crystal that really has none."], "caution": "The crystal's structure or ground state is in some doubt; see the notes after the results.", "values": {"band_gap_eV": 3.4, "gap_type": "direct", "valence_top_at": "M", "conduction_bottom_at": "M", "least_direct_gap_eV": 3.4, "band_gap_with_spin_orbit_eV": null}, "structure": {"cell": {"a": 7.682, "c": 11.959}, "sites": [["K", "2c", "1/3", "2/3", 0.25], ["Tl", "2b", 0, 0, 0], ["Pa", "2d", "2/3", "1/3", 0.25], ["Cl", "12i", 0.0448, 0.3843, 0.6252]], "relaxed_in": "r²SCAN+rVV10", "starting_structure": "a calculated one from the Alexandria database"}, "ground_state": {"method": "r²SCAN+rVV10", "program": "dft", "energy_above_hull_meV_per_atom": 33, "band_gap_eV": 1.31, "band_gap_with_spin_orbit_eV": 1.0, "magnetic_order": "ferromagnetic", "kind_of_order_is_decided_in_this_method": false}, "notes_on_the_results": {"notes": ["Both edges belong to the majority spin.", "The valence bands are as high at Γ, to within 0.01 eV.", "HSE06 with spin–orbit coupling isn't set up here for magnets. The change that the coupling makes in r²SCAN+rVV10 would leave a gap of 3.10 eV, but what it does to this partly filled shell there needn't hold in HSE06.", "The remaining notes are on the crystal's structure and ground state.", "The ground state's moments on protactinium are the spins alone, without the orbital moments that spin–orbit coupling brings. The real moments on protactinium, and their order, may be quite different, or they may vanish.", "The magnetic order is undecided, since the lowest states are too close to rank with confidence. The spins lie 7.4 Å or more apart and hardly couple, so they would be paramagnetic at all but the lowest temperatures."]}, "run_times": {"this_property": ["HSE06 single point with band energies (18 atoms, 18 k-points, bands at 3 k-points, spin-polarised): 4.2 min on 16 vCPUs (Intel Xeon).", "HSE06 single point with band energies (18 atoms, 18 k-points, bands at 3 k-points, spin-polarised): 3.3 min on 32 vCPUs (Intel Xeon).", "PBEsol+U single point, 2 runs (18 atoms, 2×2×2 k-mesh, spin-polarised): 25 to 27 s each on 4 vCPUs (Intel Xeon).", "PBEsol+U search for the lowest filling of the orbitals (18 atoms, 2×2×2 k-mesh, spin-polarised, light settings): 19 s on 4 vCPUs (Intel Xeon).", "Together these used 3.0 vCPU-hours."]}}